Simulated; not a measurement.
{"formula": "Ho3Co2Ge3", "space_group": "Cmcm", "property": "Bader charges", "method": {"name": "r²SCAN, with Bader's analysis of the density", "program": "our DFT code", "known_error": "In our tests on ten compounds of lanthanides with 4f in the core, our DFT code's charge on the lanthanide was 0.03 to 0.08 e higher than VASP's, and no other element's differed by more."}, "notes": ["Sites are numbered by element in the order of the structure's list, and are given only where an element's atoms differ by 0.05 e or more.", "A Bader charge is not an oxidation state: in a salt it's usually smaller, and in an alloy it also counts how the atoms share the space.", "Our own script averages the atoms' charges, and gives any maximum of the density on a bond between two like atoms of a non-metal or metalloid to those atoms.", "Electrons between the atoms, as in an electride, count as an atom's unless the density has a maximum there.", "The remaining notes are on the crystal's structure and ground state.", "Ho is calculated as trivalent, with its 4f electrons held in the core, so their moment and levels are left out. Its PAW file is pslibrary's, regenerated with an added f projector that was set by agreement with VASP.", "r²SCAN can give a metal moments that are too large, or that the real one lacks, and can choose the wrong order."], "structure": {"cell": {"a": 4.17, "b": 10.366, "c": 13.812}, "sites": [["Ho", "4c", 0, 0.1371, 0.25], ["Ho", "8f", 0, 0.4156, 0.1097], ["Co", "8f", 0, 0.2904, 0.5871], ["Ge", "4c", 0, 0.8343, 0.25], ["Ge", "8f", 0, 0.1207, 0.0412]], "relaxed_in": "r²SCAN", "starting_structure": "a calculated one from the Open Quantum Materials Database"}, "values": {"mean_charges_e": {"Ho": 1.51, "Co": -0.54, "Ge": -1.15}, "charges_of_unlike_sites_e": {"Ge1": -1.63, "Ge2": -0.91}, "mean_basin_volumes_Å3": {"Ho": 16.6, "Co": 16.2, "Ge": 22.3}}, "ground_state": {"method": "r²SCAN", "program": "our DFT code", "energy_above_hull_meV_per_atom": 0, "magnetic_order_without_4f_moments": "antiferromagnetic"}, "run_times": {"this_property": ["Our DFT code, r²SCAN single point with Bader charges (32 atoms, 144 k-points, spin-polarised): 2.2 min on 16 vCPUs (AMD EPYC)."]}}